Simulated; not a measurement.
{"formula": "Ti5MnRh4", "space_group": "P4/mmm", "property": "plasma frequency and Fermi velocity", "method": {"name": "r²SCAN", "program": "The DFT code and BoltzTraP2 26.3.1", "known_error": "In our tests on 28 metals, its plasma frequencies missed the measured ones by 13% in the median and were mostly too high, most of all in the magnets Fe and FeSn, at 1.7 and 2.6 times the measured."}, "notes": ["These are the figures of the magnetic order that is given, and can change much with that order.", "The remaining notes are on the crystal's structure and ground state.", "r²SCAN can give a metal moments that are too large, or that the real one lacks, and can choose the wrong order."], "caution": "Some of these results are doubtful; see the notes after them.", "values": {"plasma_frequency_eV": null, "rms_fermi_velocity_1e5_m_per_s": null, "resistivity_times_mean_free_path_1e-16_ohm_m2": null}, "structure": {"cell": {"a": 2.983, "c": 16.179}, "sites": [["Ti", "1a", 0, 0, 0], ["Ti", "2g", 0, 0, 0.2087], ["Ti", "2g", 0, 0, 0.4119], ["Mn", "1d", 0.5, 0.5, 0.5], ["Rh", "2h", 0.5, 0.5, 0.1128], ["Rh", "2h", 0.5, 0.5, 0.3092]], "relaxed_in": "r²SCAN", "starting_structure": "a calculated one from the Alexandria database"}, "ground_state": {"method": "r²SCAN", "program": "dft", "energy_above_hull_meV_per_atom": 19, "magnetic_order": "antiferromagnetic", "kind_of_order_is_decided_in_this_method": false}, "notes_on_the_results": {"notes": ["The sums over the Fermi surface are at 300 K, without spin–orbit coupling. The plasma frequency is Drude's, unscreened. All electrons are taken to have one mean free path λ, which isn't calculated. Correlations that make electrons heavier are left out. The figures below failed a check, so they are only a guide, and aren't given as values.", "The plasma frequency is 3.20 eV in the ab plane and 1.41 along c, with a root mean square of 2.74. The root-mean-square velocity is 2.98 × 10⁵ m/s. On their own k-mesh, these sums have 0.46 states per eV and atom at the Fermi level.", "The resistivity times λ is 16.0 × 10⁻¹⁶ Ω m² in the ab plane and 68.0 along c, with a harmonic mean of 21.5.", "These figures fail our check of the slopes at some points, where the interpolated ones are about 11% too shallow.", "The remaining notes are on the crystal's structure and ground state.", "The magnetic order is undecided, since the lowest states are too close to rank with confidence."]}, "run_times": {"this_property": ["r²SCAN single point with band energies, 65 runs (20 atoms, 288 k-points, spin-polarised): from 40 s (bands at 42 k-points) to 2.0 min (bands at 288 k-points) on 16 vCPUs (AMD EPYC), summing to 90 min.", "BoltzTraP2, band interpolation and Boltzmann transport, 5 runs (20 atoms): from 6 s (34 bands, 42 irreducible k-points) to 19 s (36 bands, 1,265 irreducible k-points) on 4 vCPUs (Intel Xeon), summing to 49 s.", "BoltzTraP2, band interpolation and Boltzmann transport, 2 runs (20 atoms, 38 bands): 76 s (3,472 irreducible k-points) and 8.0 min (8,910 irreducible k-points) on 32 vCPUs (AMD EPYC).", "Together these used 29 vCPU-hours."]}}